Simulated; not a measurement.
{"formula": "FeSO4·4H2O", "space_group": "P2_1/c", "property": "electric field gradients and quadrupole couplings", "method": {"name": "r²SCAN+U+rVV10 (U = 2.5 eV on Fe)", "program": "dft", "known_error": "In our tests on 74 crystals, none a known magnet or with a U, 83 quadrupole couplings lay typically 10% from the measured ones, but small ones can be far off, and in four salts with nearly degenerate d orbitals Fe's Mössbauer splittings were mostly 1.6 to 3 times too large."}, "notes": ["The gradients are for atoms at rest. Vzz is the tensor's principal value of largest size. A coupling is the size of eQVzz/h, for the isotope's tabulated quadrupole moment Q (Stone, IAEA, INDC(NDS)-0833, 2021). A site's number counts its element's sites in the structure's order.", "The gradients are those of the magnetic state, whose order, uneven filling of the orbitals or slight distortion can give a site a gradient or an asymmetry that the structure's symmetry forbids. Where it makes a site's atoms differ, the largest is given. An NQR line leaves out the hyperfine field of that order, which would split it.", "Our tests had no ²H. Where water or a CH₃, NH₃ or NH₄ group turns, a measured coupling is an average, and can be far smaller.", "The remaining notes are on the crystal's structure and ground state.", "In our tests on oxides, the gap in r²SCAN with a U missed measured ones by 0.5 eV on average, and was about as often too wide as too narrow.", "r²SCAN+U+rVV10 can choose the wrong magnetic order, or give one to a crystal that really has none."], "caution": "Some of these results are doubtful; see the notes after them.", "structure": {"cell": {"a": 5.855, "b": 13.439, "c": 9.88, "beta": 127.1}, "sites": [["Fe", "4e", 0.1497, 0.1019, 0.2201], ["H", "4e", 0.0377, 0.7635, 0.2133], ["H", "4e", 0.132, 0.5154, 0.1695], ["H", "4e", 0.097, 0.0879, 0.4756], ["H", "4e", 0.1346, 0.193, 0.7233], ["H", "4e", 0.3361, 0.6808, 0.0447], ["H", "4e", 0.3708, 0.0876, 0.042], ["H", "4e", 0.3587, 0.5971, 0.9408], ["H", "4e", 0.4865, 0.1833, 0.1557], ["S", "4e", 0.3767, 0.6118, 0.6768], ["O", "4e", -0.0177, 0.075, 0.3541], ["O", "4e", 0.0273, 0.2491, 0.2181], ["O", "4e", 0.2427, 0.5535, 0.7405], ["O", "4e", 0.2724, 0.5745, 0.5072], ["O", "4e", 0.3067, 0.7176, 0.6708], ["O", "4e", 0.3194, 0.1407, 0.0853], ["O", "4e", 0.3067, 0.098, 0.7054], ["O", "4e", 0.4287, 0.6182, 0.0547]], "relaxed_in": "r²SCAN+U+rVV10 (U = 2.5 eV on Fe)", "starting_structure": "a measured one from the Crystallography Open Database"}, "values": {"sites": {"Fe": {"Vzz_1e21_V_per_m2": 20.3, "asymmetry": 0.25}, "H1": {"Vzz_1e21_V_per_m2": 3.65, "asymmetry": 0.12, "isotope": "2H", "quadrupole_coupling_size_MHz": 0.253, "highest_NQR_line_MHz": 0.197}, "H2": {"Vzz_1e21_V_per_m2": 3.48, "asymmetry": 0.14, "isotope": "2H", "quadrupole_coupling_size_MHz": 0.24, "highest_NQR_line_MHz": 0.189}, "H3": {"Vzz_1e21_V_per_m2": 3.64, "asymmetry": 0.14, "isotope": "2H", "quadrupole_coupling_size_MHz": 0.251, "highest_NQR_line_MHz": 0.197}, "H4": {"Vzz_1e21_V_per_m2": 3.31, "asymmetry": 0.12, "isotope": "2H", "quadrupole_coupling_size_MHz": 0.229, "highest_NQR_line_MHz": 0.178}, "H5": {"Vzz_1e21_V_per_m2": 3.76, "asymmetry": 0.11, "isotope": "2H", "quadrupole_coupling_size_MHz": 0.26, "highest_NQR_line_MHz": 0.202}, "H6": {"Vzz_1e21_V_per_m2": 4.03, "asymmetry": 0.09, "isotope": "2H", "quadrupole_coupling_size_MHz": 0.279, "highest_NQR_line_MHz": 0.215}, "H7": {"Vzz_1e21_V_per_m2": 3.45, "asymmetry": 0.13, "isotope": "2H", "quadrupole_coupling_size_MHz": 0.238, "highest_NQR_line_MHz": 0.186}, "H8": {"Vzz_1e21_V_per_m2": 3.79, "asymmetry": 0.11, "isotope": "2H", "quadrupole_coupling_size_MHz": 0.262, "highest_NQR_line_MHz": 0.204}, "S": {"Vzz_1e21_V_per_m2": -0.95, "asymmetry": 0.92, "isotope": "33S", "quadrupole_coupling_size_MHz": 1.59, "highest_NQR_line_MHz": 0.901}, "O1": {"Vzz_1e21_V_per_m2": -14.0, "asymmetry": 0.72, "Vzz_axis": "at 86° to the line to its nearest atom, an H", "isotope": "17O", "quadrupole_coupling_size_MHz": 8.69, "highest_NQR_line_MHz": 2.41}, "O2": {"Vzz_1e21_V_per_m2": -13.6, "asymmetry": 0.71, "Vzz_axis": "at 87° to the line to its nearest atom, an H", "isotope": "17O", "quadrupole_coupling_size_MHz": 8.4, "highest_NQR_line_MHz": 2.33}, "O3": {"Vzz_1e21_V_per_m2": 13.7, "asymmetry": 0.22, "Vzz_axis": "towards a neighbouring S", "isotope": "17O", "quadrupole_coupling_size_MHz": 8.46, "highest_NQR_line_MHz": 2.51}, "O4": {"Vzz_1e21_V_per_m2": 13.5, "asymmetry": 0.17, "Vzz_axis": "towards a neighbouring S", "isotope": "17O", "quadrupole_coupling_size_MHz": 8.36, "highest_NQR_line_MHz": 2.49}, "O5": {"Vzz_1e21_V_per_m2": 13.3, "asymmetry": 0.07, "Vzz_axis": "towards a neighbouring S", "isotope": "17O", "quadrupole_coupling_size_MHz": 8.25, "highest_NQR_line_MHz": 2.47}, "O6": {"Vzz_1e21_V_per_m2": -14.2, "asymmetry": 0.76, "Vzz_axis": "at 85° to the line to its nearest atom, an H", "isotope": "17O", "quadrupole_coupling_size_MHz": 8.82, "highest_NQR_line_MHz": 2.43}, "O7": {"Vzz_1e21_V_per_m2": 13.5, "asymmetry": 0.08, "Vzz_axis": "towards a neighbouring S", "isotope": "17O", "quadrupole_coupling_size_MHz": 8.34, "highest_NQR_line_MHz": 2.5}, "O8": {"Vzz_1e21_V_per_m2": -14.0, "asymmetry": 0.72, "Vzz_axis": "at 86° to the line to its nearest atom, an H", "isotope": "17O", "quadrupole_coupling_size_MHz": 8.67, "highest_NQR_line_MHz": 2.4}}}, "ground_state": {"method": "r²SCAN+U+rVV10", "program": "dft", "energy_above_hull_meV_per_atom": 0, "magnetic_order": "antiferromagnetic", "kind_of_order_is_decided_in_this_method": false}, "notes_on_the_results": {"notes": ["By Löwdin's projections, O1's p orbital along the axis of Vzz holds 1.95 electrons, and the two across it 1.58 each on average; O6's p orbital along the axis of Vzz holds 1.94 electrons, and the two across it 1.57 each on average; O8's p orbital along the axis of Vzz holds 1.95 electrons, and the two across it 1.58 each on average. These counts move charge from anions to cations, so they compare only between sites with like neighbours, and to about 0.03 electron. In our tests such counts followed large changes of a gradient, but not always those of about 10%.", "Where the asymmetry is near 1, Vzz's sign and axis say little.", "The remaining notes are on the crystal's structure and ground state.", "The magnetic order is undecided, since the lowest states are too close to rank with confidence.", "The electrons with a U may settle in several states, and this is the lowest that a search found in this cell."]}, "run_times": {"this_property": ["r²SCAN+U+rVV10 single point with electric field gradients (72 atoms, 84 k-points, spin-polarised): 9.3 min on 16 vCPUs (Intel Xeon).", "r²SCAN+U+rVV10 single point (72 atoms, 84 k-points, spin-polarised): 7.8 min on 16 vCPUs (Intel Xeon).", "Together these used 4.6 vCPU-hours."]}}